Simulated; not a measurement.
{"formula": "K6NpO6", "space_group": "R-3", "property": "orbital make-up of the electronic states", "method": {"name": "r²SCAN+U (U = 1 eV on Np), with Löwdin's projections of the states", "program": "dft", "known_error": "We haven't tested it with a U on an f shell, and without a U another choice of orbitals often changes a share by 10 to 60% of itself, and typically moves a centre by 0.1 eV, or by 0.3 for an early metal's d and 0.7 for a metal's p."}, "notes": ["The DFT code projects the states on free atoms' orbitals, made orthogonal by Löwdin's method, and our own script averages over energy, so counts and shares are approximate.", "A shell's centre is the mean energy of the middle 80% of its filled states, over all its element's atoms, and its marks are the means around their 10% and 90% points. Its count includes its share of the bonds, so a formally empty shell has one too.", "What a shell has below the lowest energy that is counted, as in the 2s bands of N, O and F, is left out, so its count can be short.", "Energies are from the valence-band top, and states are counted down to −12 eV, or −17 for K 3p. A shell may have gaps between its marks, so its centre is a mean and needn't be a level. Weight in a distant band can pull a mark far out, and the centre too.", "The U lowers the filled states of the shell that it acts on and raises the empty ones, so these figures depend on its size.", "In reality the 5f states of Np are much changed by spin–orbit coupling and by correlation, which are left out, so their figures are only a rough guide.", "The shares of the highest filled and the lowest empty state are means over any states that are degenerate with them. Those within 0.3 eV can differ, since a flatter band nearby can outweigh that state.", "The rest of the states lies in shells that aren't named, such as most elements' outer s, or in no orbital, as between the atoms. At the lowest empty state it is so large that the named shells are a poor description. Most metals' empty p shells aren't projected on, so their neighbours' counts and shares take in part of that weight.", "The d shell of Np is wide enough to take in part of the neighbours' states, so its weight in the filled states can be too high.", "The remaining notes are on the crystal's structure and ground state.", "The ground state's moments on neptunium are the spins alone, without the orbital moments that spin–orbit coupling brings. The real moments on neptunium, and their order, may be quite different, or they may vanish.", "With spin–orbit coupling a gap in r²SCAN+U is usually too narrow, so it needn't be nearer the real one than the gap without.", "r²SCAN+U can choose the wrong magnetic order, or give one to a crystal that really has none."], "caution": "The crystal's structure or ground state is in some doubt; see the notes after the results.", "values": {"filled_shells": {"K 3p": {"electrons_per_atom": 6.0, "centre_eV": -12.76, "lower_mark_eV": -13.2, "upper_mark_eV": -12.5}, "Np 6d": {"electrons_per_atom": 1.7, "centre_eV": -2.29, "lower_mark_eV": -2.5, "upper_mark_eV": -2.1}, "Np 5f": {"electrons_per_atom": 3.5, "centre_eV": -0.92, "lower_mark_eV": -1.7, "upper_mark_eV": 0.0}, "O 2p": {"electrons_per_atom": 4.9, "centre_eV": -1.26, "lower_mark_eV": -2.4, "upper_mark_eV": -0.3}}, "shares_within_0.3_eV_of_the_valence_band_top_percent": {"O 2p": 63, "Np 5f": 30, "the rest": 7}, "shares_within_0.3_eV_of_the_conduction_band_bottom_percent": {"Np 5f": 72, "O 2p": 11, "the rest": 17}, "shares_of_the_highest_filled_state_percent": {"Np 5f": 100}, "shares_of_the_lowest_empty_state_percent": {"Np 5f": 44, "O 2p": 7, "the rest": 49}, "other_spins_edge_below_the_valence_band_top_eV": 0.2, "other_spins_edge_above_the_conduction_band_bottom_eV": 0.05, "top_and_bottom_have_opposite_spins": false}, "structure": {"cell": {"a": 10.172, "c": 8.166}, "sites": [["K", "18f", 0.0476, 0.2601, 0.6626], ["Np", "3a", 0, 0, 0], ["O", "18f", 0.037, 0.1842, 0.1485]], "relaxed_in": "r²SCAN+U (U = 1 eV on Np)", "starting_structure": "a guess, made by putting other elements into another crystal's structure, and relaxing or resizing it with learned potentials"}, "ground_state": {"method": "r²SCAN+U", "program": "dft", "energy_above_hull_meV_per_atom": 0, "magnetic_order": "ferromagnetic", "kind_of_order_is_decided_in_this_method": false}, "notes_on_the_results": {"notes": ["The highest energy at which K 3p holds most of the states is −12.35 eV, and the next band begins 9.75 eV above that.", "The remaining notes are on the crystal's structure and ground state.", "The magnetic order is undecided, since the lowest states are too close to rank with confidence.", "The electrons with a U may settle in several states, and this is the lowest that a search found in this cell."]}, "run_times": {"this_property": ["r²SCAN+U single point with density of states (13 atoms, 5×5×5 k-mesh, 10×10×10 k-mesh for the density of states, spin-polarised): 31 s on 16 vCPUs (AMD EPYC)."]}}